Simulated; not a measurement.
{"formula": "SrIn2S4", "space_group": "Fddd", "property": "point defect", "of": {"defect": "Ce on Sr's site", "site": ["Sr", "8a", 0.125, 0.125, 0.125]}, "method": {"name": "r²SCAN+rVV10 supercell at one k-point, searched from several starting structures in PBEsol, corrected for its size, and set against HSE06's band edges", "program": "VASP 6.6.1, with our DFT code for the band edges and the permittivity, and pydefect 0.10.1 for the correction", "known_error": "Levels of a 4f shell weren't checked against measurement, but in r²SCAN Eu's lay 1.1 and 2.9 eV nearer the valence band, in two crystals, than an empirical model of spectra puts them; formation energies were 0.5 eV off for Schottky and Frenkel pairs, nearly all in halides, and a like calculation of neutral oxygen vacancies was 0.8 eV off."}, "notes": ["Charges from +2 to −4 were calculated, in a supercell of 56 atoms whose images lie 12.3 Å apart. There, at one mean-value k-point, away from Γ, VASP relaxed 31 defect structures with PBEsol, and then, with r²SCAN+rVV10, the best at each charge that the defect held. A relaxation stops, often at its first step in the second functional, once it is predicted to gain under 4 meV more in the first or 8 meV in the second, and that gain is counted. One that runs out of steps may have up to 50 meV left. The size correction (after Kumagai and Oba) uses a static permittivity of 8.1 to 10.9 by axis. Of three sites it is on the one that is lowest at a charge of +2, by 0.03 and 0.06 eV in PBEsol. Its other charges were started only there, and on another site its levels may differ.", "Each charge's spin was chosen at a k-point that splits degenerate levels, and in PBEsol unless another came close there, so a higher one may be the true one. Only the nearest neighbours are listed, so longer bonds may be left out.", "The remaining notes are on the crystal's structure and ground state.", "The gap in r²SCAN+rVV10 is typically 20 to 30% too narrow, by our tests."], "caution": "Some of these results are doubtful; see the notes after them.", "structure": {"origin_choice": 2, "cell": {"a": 13.066, "b": 20.901, "c": 21.098}, "sites": [["Sr", "8a", 0.125, 0.125, 0.125], ["Sr", "8b", 0.125, 0.125, 0.625], ["Sr", "16f", 0.125, 0.3717, 0.125], ["In", "32h", 0.0911, 0, 0.9464], ["In", "32h", 0.1242, 0.2507, 0.488], ["S", "32h", -0.0011, 0.0895, 0.9997], ["S", "32h", 0.006, 0.0016, 0.1565], ["S", "32h", 0.0014, 0.0888, 0.5], ["S", "32h", 0.0182, -0.0014, 0.6628]], "relaxed_in": "r²SCAN+rVV10", "starting_structure": "a measured one from the Crystallography Open Database"}, "values": {"stable_charges": null, "transition_levels": null, "formation_energy_with_fermi_level_at_valence_band_top_eV": null, "formation_energy_with_fermi_level_in_mid_gap_eV": null}, "ground_state": {"method": "r²SCAN+rVV10", "program": "our DFT code", "energy_above_hull_meV_per_atom": 0, "magnetic_order": "none"}, "notes_on_the_results": {"notes": ["The band edges are HSE06's, by our DFT code, 3.2 eV apart. Aligned by the mean electrostatic potential, HSE06's valence-band top lies 0.39 eV below r²SCAN+rVV10's, and its conduction-band bottom 0.17 eV above r²SCAN+rVV10's, whose gap is 2.66 eV with the supercell's settings. Unless it is said below, a deep level stays put while those edges move, so its depth changes by that edge's shift.", "The defect's levels aren't settled, since at a charge of −1 and −4 a run didn't finish or didn't settle.", "The study goes on without counting those runs of the defect, so none of the numbers below is settled. That leaves no calculated state at a charge of −4, though one there may be stable. It may lie far lower, so any formation energy below may be far too high, and any charge beyond those that were calculated is a guess. As the Fermi level rises through the gap, the defect's charge goes from +2 to +1, then 0. (+2/+1) lies 0.30 eV above the valence-band top and 2.92 eV below the conduction-band bottom. (+1/0) lies 2.97 eV above the valence-band top and 0.25 eV below the conduction-band bottom.", "At a charge of +2, it has 8 S at 2.93 to 3.00 Å, where Sr had 8 S at 3.08 to 3.20 Å. At a charge of +1, with one unpaired electron and 97% of the atoms' spin on one Ce, it has 8 S at 3.00 to 3.10 Å, where Sr had 8 S at 3.08 to 3.20 Å. At a charge of 0, with two unpaired electrons and 75% of the atoms' spin on one Ce, it has 8 S at 3.02 to 3.13 Å, where Sr had 8 S at 3.08 to 3.20 Å.", "Formation energy, not settled: −0.08 eV with the Fermi level in mid-gap (−1.99 eV at the valence-band top and 1.28 eV at the conduction-band bottom), under the conditions of growth that favour the defect most, with chemical potentials, counted from the elements at 0 K, of −4.55 eV for Ce and −4.18 eV for Sr, in equilibrium with solid In₂S₃ from the Materials Project, solid InS from the Materials Project and solid Ce₃InS₆ (structure by analogy). Where the energy is below zero, the defect would form until it had moved the Fermi level.", "At a charge of +2 the defect can capture an electron from the conduction-band bottom, which frees 2.92 eV. Its luminescence isn't settled, since its levels aren't, so these numbers are only for information. The atoms then move, by 1.9 amu^½ Å in mass-weighted distance, and give 0.37 eV to phonons, so the emission peaks at 2.55 eV. Of that relaxation, 0.13 eV is the correction for the cell's size, mostly for the ions' polarisation beyond it. The motion and its forces are only those within the cell. By the forces that set off that motion, the phonons' mean energy is 29 meV, and so the Huang–Rhys factor is 13. That makes the band 0.24 eV wide at half its height in the cold, and 0.34 eV at 300 K. The two states' parabolas cross 4.4 eV up, which is the classical barrier to capture without light. Any error in HSE06's gap passes into these energies.", "At a charge of −1 and −4 at least one starting structure didn't settle, or rearranged the whole cell, and is left out. Where Ce has a partly filled d or f shell, its levels are less sure, since r²SCAN misplaces such a shell. Spin–orbit coupling is left out, though it is strong in the f shell of Ce. That near the valence-band top, and at so high a charge, (+2/+1) may not lie in the gap at all, given the error of the correction for the cell's size."]}, "run_times": {"this_property": ["Our DFT code, r²SCAN single point, 2 runs (56 atoms): 15 s (2×2×2 k-mesh) and 24 s (3×3×3 k-mesh) on 16 vCPUs (AMD EPYC).", "Our DFT code, r²SCAN single point with band energies, 2 runs (56 atoms, 2×2×2 k-mesh): 33 s (bands at 11 k-points) and 68 s (bands at 36 k-points) on 16 vCPUs (AMD EPYC).", "Our DFT code, HSE06 single point with band energies (56 atoms, 4 k-points, bands at 2 k-points): 4.2 min on 32 vCPUs (AMD EPYC).", "Our DFT code, r²SCAN single point with band energies (56 atoms, 3×3×3 k-mesh, bands at 4 k-points): 26 s on 16 vCPUs (AMD EPYC).", "Our DFT code, r²SCAN DFPT Γ-point phonons, permittivity and Born charges with their ground state (56 atoms, 16 k-points, further k-points of its own for the field's response): 10 min on 16 vCPUs (AMD EPYC).", "pydefect, finite-size charge corrections, 30 runs: 2 to 3 s each on 4 vCPUs, summing to 73 s.", "Its runs, timed or not, include those on the perfect crystal, and any on an element, but not those behind its hull of competing phases."]}}